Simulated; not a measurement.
{"formula": "Ca5Rh2Ag2", "space_group": "Cmce", "property": "electric field gradients and quadrupole couplings", "method": {"name": "r²SCAN", "program": "dft", "known_error": "In our tests on 74 crystals, 83 quadrupole couplings of various elements lay typically 10% from the measured ones, and within 25% four times in five, though small ones can be far off."}, "notes": ["The gradients are for atoms at rest. Vzz is the tensor's principal value of largest size. A coupling is the size of eQVzz/h, for the isotope's tabulated quadrupole moment Q (Stone, IAEA, INDC(NDS)-0833, 2021). A site's number counts its element's sites in the structure's order."], "caution": "Some of these results are doubtful; see the notes after them.", "values": {"sites": {"Ca1": {"Vzz_1e21_V_per_m2": 3.18, "asymmetry": 0.06, "Vzz_axis": "along a (towards a neighbouring Ag)", "isotope": "43Ca", "quadrupole_coupling_size_MHz": 3.14, "highest_NQR_line_MHz": 0.672}, "Ca2": {"Vzz_1e21_V_per_m2": 0.6, "asymmetry": 0.61, "Vzz_axis": "at 80° to its shortest bond (to Rh)", "isotope": "43Ca", "quadrupole_coupling_size_MHz": 0.587, "highest_NQR_line_MHz": 0.121}, "Rh": {"Vzz_1e21_V_per_m2": 0.51, "asymmetry": 0.86}, "Ag": {"Vzz_1e21_V_per_m2": -2.45, "asymmetry": 0.23}}}, "structure": {"cell": {"a": 15.667, "b": 7.663, "c": 7.63}, "sites": [["Ca", "4a", 0, 0, 0], ["Ca", "16g", 0.126, 0.1745, 0.328], ["Rh", "8f", 0, 0.121, 0.6196], ["Ag", "8d", 0.2134, 0, 0]], "relaxed_in": "r²SCAN", "starting_structure": "a calculated one from the Alexandria database"}, "ground_state": {"method": "r²SCAN", "program": "dft", "energy_above_hull_meV_per_atom": 60, "magnetic_order": "none"}, "notes_on_the_results": {"notes": ["At Rh and Ag, a coarser mesh of k-points may change the gradient by up to a quarter, or by 0.04 × 10²¹ V/m² where it is small.", "Where the asymmetry is near 1, Vzz's sign and axis say little."]}, "run_times": {"this_property": ["r²SCAN single point with electric field gradients, 2 runs (18 atoms): 16 s (200 k-points) and 23 s (432 k-points) on 16 vCPUs."]}}